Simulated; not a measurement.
{"formula": "AgScV2O7", "space_group": "C2", "property": "lattice thermal conductivity", "of": {"temperature_K": 600}, "method": {"name": "the phonons' Boltzmann equation with three-phonon, four-phonon and isotope scattering, and wave-like tunnelling between branches, on forces from r²SCAN", "program": "The DFT code, phono3py 4.13 and FourPhonon 1.3, with our own scripts for the force constants", "known_error": "In our tests near 300 K, some in PBEsol, crystals that were too anharmonic for this method or had imaginary modes came out at 0.3 to 4 times the measured value."}, "notes": ["The crystal is taken as perfectly ordered, and any mixing of its elements on one kind of site, as in a solid solution, would usually lower the conductivity, and greatly if their masses differ widely.", "Wavevectors q are in the reciprocal axes of the conventional cell. After ≡ comes the shortest equivalent one.", "The remaining notes are on the crystal's structure and ground state.", "r²SCAN puts Cu's and Ag's filled d levels too high, so such a compound's gap is typically 0.8 to 1.5 eV too narrow, and can close."], "caution": "Some of these results are doubtful; see the notes after them.", "structure": {"cell": {"a": 7.296, "b": 8.554, "c": 4.951, "beta": 103.48}, "sites": [["Ag", "2a", 0, 0, 0], ["Sc", "2a", 0, 0.6077, 0], ["V", "4c", 0.2082, 0.2661, 0.4141], ["O", "2b", 0, 0.1931, 0.5], ["O", "4c", 0.1252, 0.7846, 0.2859], ["O", "4c", 0.1613, 0.4393, 0.2528], ["O", "4c", 0.2239, 0.635, 0.8028]], "relaxed_in": "r²SCAN", "starting_structure": "a calculated one from the Open Quantum Materials Database"}, "values": {"conductivity_W_per_m_K": null}, "ground_state": {"method": "r²SCAN", "program": "dft", "energy_above_hull_meV_per_atom": 0, "magnetic_order": "none"}, "notes_on_the_results": {"notes": ["The conductivity isn't settled, since at 600 K the calculated widths of its phonons are on average 12.8% of their frequencies, and we trust this perturbation theory only up to 8%. Without four-phonon scattering, whose calculated rates are unsure once they are so high, the mean width would be 8.2%. The fitted force constants give no imaginary phonon.", "The solution itself came to 1.13 W/(m K), as a mean over directions. That and the figures below may be far off, and count as no values. In our tests, crystals that were too anharmonic mostly came out at 0.4 to 0.9 times their measured conductivities, but CuI at 4 times. The force constants were fitted to the forces in 142 randomly displaced supercells, with Born charges found by perturbation theory with r²SCAN.", "By direction, the solution came to 1.16 W/(m K) along a, 0.94 along b and 1.25 along c, and its principal values are 0.94, 1.12 and 1.34. The lowest lies along b.", "The heat capacity is 2.77 MJ/(m³ K). In displacements as large as classical thermal motion's, the cubic forces are 23% of the harmonic ones. The strongest bonds set that figure, which says little of a loosely held atom. Over all the modes, most of which carry little heat, the phonons' widths are on average 12.8% of their frequencies, and would be 8.2% without four-phonon scattering. Four-phonon collisions make 35% of the scattering of those that carry the heat.", "Half of the heat is carried by phonons below 114 cm⁻¹, and nine tenths below 406, in a spectrum that reaches 979 and whose widest gap runs from 547 to 707. Half is carried by free paths of over 0.62 nm, in modes that hold 5.0% of the heat capacity. Half is carried by phonons that are faster than 2.0 km/s, and half by those that live longer than 0.32 ps. These medians follow whichever modes still carry the heat, so more scattering can raise them.", "By frequency, in steps of 100 cm⁻¹ from zero, the shares of the heat are 47, 19, 15, 9, 2, 0, 0 and 4%, with 4% above 800. By branch, counted from the lowest at each wavevector, the first 6 carry 4, 20, 12, 8, 3 and 3%, and the other 27 together 50%.", "These are the 8 modes with the largest shares of the heat on this mesh of 770 wavevectors, each with its number of equivalent wavevectors, its frequency, speed and lifetime, and their joint share: branch 2 at q = (1/7, 0, −1/11), ×2, 21 cm⁻¹, 2.8 km/s, 14 ps, 3.1%; branch 1 at q = (0, 0, 1/11), ×2, 18 cm⁻¹, 3.5 km/s, 6.5 ps, 2.1%; branch 2 at q = (0, 0, 1/11), ×2, 23 cm⁻¹, 2.8 km/s, 5.4 ps, 1.2%; branch 4 at q = (0, 1/5, 0), ×2, 37 cm⁻¹, 4.1 km/s, 1.9 ps, 1.2%; branch 2 at q = (0, 1/5, 2/11), ×4, 38 cm⁻¹, 2.9 km/s, 3.2 ps, 1.2%; branch 4 at q = (1/7, 0, 0), ×2, 45 cm⁻¹, 5.6 km/s, 1.1 ps, 1.0%; branch 2 at q = (0, 1/5, 1/11), ×4, 25 cm⁻¹, 2.0 km/s, 4.1 ps, 0.9%; branch 2 at q = (1/7, 1/5, 1/11), ×4, 31 cm⁻¹, 2.7 km/s, 2.7 ps, 0.9%. The modes nearest Γ also stand for the longer waves that the mesh misses, so their shares, and those of the lowest frequencies, depend on the mesh. The four-phonon rates are sampled at random, so the lifetime and share of a mode that is scattered mostly that way can be far off.", "It would be 25% higher without four-phonon scattering, the same with one isotope of each element, and the same by relaxation times, which treat every collision as resisting the flow. Tunnelling between modes gives 63% of it, or 0.72 W/(m K), which is left out of the shares of the heat above. Our own correction for the longest sound waves, which phono3py's mesh samples poorly, gives 2% of the conductivity. In grains of 100 nm, whose walls scatter every phonon, it is 1.12 W/(m K), or 99% as much. That includes 0.72 W/(m K) of tunnelling, which was calculated again with the walls' scattering added to the modes' widths. Of the heat in those grains, tunnelling aside, half is carried below 120 cm⁻¹ and nine tenths below 413, and the lowest three branches carry 34%. With tunnelling, the conductivity within such a grain is 1.15 W/(m K) along a, 0.93 along b and 1.22 along c. Tunnelling isn't calculated again for the mean values without four-phonon scattering and with one isotope of each element, but is held at 0.72 W/(m K).", "By the fitted force constants, the lowest optical mode at Γ is 30 cm⁻¹, with 70% of its kinetic energy on Ag, 14% on O and 12% on V; and the lowest mode of the waves that double the cell, at the zone-boundary point q = (1, 0, 0) ≡ (0, 1, 0), is 24 cm⁻¹, with 95% of its kinetic energy on Ag. Under 40 cm⁻¹ the fit can be off by tens of cm⁻¹, and can hide a weak instability. A mode can be low because its atoms are heavy, so these shares needn't show which atom is held most loosely.", "At 600 K its phonons are strongly damped. Heat then also shifts their frequencies, which is left out, and can change the value by a third or more.", "A separate calculation of its harmonic spectrum, by frozen waves, found no imaginary mode at its own wavevectors."]}, "run_times": {"this_property": ["Drawing of randomly displaced supercells: 2 s on 4 vCPUs (AMD EPYC).", "r²SCAN single point, 114 runs: from 11 s (44 atoms, 4 k-points) to 34 s (44 atoms, 9 k-points) on 4 vCPUs (AMD EPYC), summing to 40 min.", "r²SCAN single point, 32 runs: from 9 s (55 atoms, 2×2×2 k-mesh) to 15 s (55 atoms, 9 k-points) on 16 vCPUs, summing to 6.0 min.", "r²SCAN DFPT permittivity and Born charges with their ground state (11 atoms, 120 k-points, further k-points of its own for the field's response): 12 s on 16 vCPUs (AMD EPYC).", "phono3py and FourPhonon, phonon Boltzmann transport with three-phonon scattering and randomly sampled four-phonon processes, after a fit of force constants to given forces (11 atoms, 770 three-phonon q-points): 9.0 min on 16 vCPUs (AMD EPYC).", "Together these used 6.7 vCPU-hours."]}}